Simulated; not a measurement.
{"formula": "Rb2Cd(SeO3)2", "space_group": "R-3m", "property": "point defect", "of": {"defect": "Pm on Cd's site"}, "method": {"name": "HSE06 supercell at one k-point, with the atoms held where r²SCAN left them after a search in PBEsol, and corrected for its size, with the 4f electrons of Pm held in the core, as many as Pm³⁺ has", "program": "VASP 6.6.1, with our DFT code for the band gap and the permittivities, and pydefect 0.10.1 for the correction", "known_error": "This sort of defect wasn't checked systematically, but donors' levels deeper than 0.1 eV were 0.3 eV from measured ones on average, and anion vacancies' 0.5 eV; any level at which the 4f shell of Pm gains or loses an electron is missing, and so is any charge that needs one."}, "notes": ["Charges from +1 to −1 were calculated, in a supercell of 66 atoms whose images lie 11.0 Å apart. There, at one mean-value k-point, away from Γ, VASP relaxed eleven defect structures with PBEsol, and then, with r²SCAN, the best at each charge that the defect held. A relaxation stops, often at its first step in the second functional, once it is predicted to gain under 4 meV more in the first or 8 meV in the second, and that gain is counted. One that runs out of steps may have up to 50 meV left. The size correction (after Kumagai and Oba) uses a static permittivity of 5.0 to 9.0 by axis.", "The 4f electrons of Pm are held in the core, so any band edge, level or trapping that they would bring is left out.", "This Pm has its usual valence at a charge of +1, so at −1 the last electrons may be trapped on the host's atoms beside it. Only the nearest neighbours are listed, so longer bonds may be left out.", "The remaining notes are on the crystal's structure and ground state.", "The gap in r²SCAN is typically 20 to 30% too narrow, by our tests."], "caution": "Some of these results are doubtful; see the notes after them.", "values": {"host_band_gap_eV": 5.45, "stable_charges": null, "transition_levels": [{"charges": "+1/-1", "above_valence_band_eV": null, "below_conduction_band_eV": null}]}, "structure": {"cell": {"a": 5.756, "c": 19.718}, "sites": [["Rb", "6c", 0, 0, 0.1968], ["Cd", "3a", 0, 0, 0], ["Se", "6c", 0, 0, 0.3732], ["O", "18h", 0.1546, 0.8454, 0.5903]], "relaxed_in": "r²SCAN", "starting_structure": "a measured one from the Crystallography Open Database"}, "ground_state": {"method": "r²SCAN", "program": "our DFT code", "energy_above_hull_meV_per_atom": 0, "magnetic_order": "none"}, "notes_on_the_results": {"notes": ["VASP then ran HSE06 on three of the defect's structures and on the perfect cell, with the atoms held. Those are the states that were stable in r²SCAN or might become so, and the hybrid hasn't tested any other charge. The valence-band top is the perfect cell's highest level, moved by r²SCAN's step from its k-point to the true top, and the gap of 5.4 eV is HSE06's by our DFT code.", "As the Fermi level rises through the gap, the defect's charge seems to go from +1 to −1. (+1/−1) isn't settled: at a charge of 0, the study in r²SCAN, with self-interaction taken out, traps its electron, and the hybrid binds it less than that study does, and by under 0.6 eV if at all, on a structure from that study. Whatever that state's energy, the charges +1 and −1 cross 4.44 eV above the valence-band top and 1.00 eV below the conduction-band bottom, so the donor level is at least that deep. The charge of −1 may not be stable at all, since the state at a charge of 0 may lie lower.", "Counting from the valence-band top, the study from r²SCAN's energies, in the same gap, has (+1/0) at 3.91 eV; (0/−1) unsettled at 4.75 eV. That study's energy at a charge of 0 isn't plain r²SCAN's, whose self-interaction tends to spread a carrier. The trapped electron's energy is taken from its orbital, as calculated in the same structure without that carrier. Not all of that study's levels are settled.", "At a charge of +1, it has 6 O at 2.33 Å, where Cd had 6 O at 2.33 Å. At a charge of −1, it has 6 O at 2.26 to 2.56 Å, where Cd had 6 O at 2.33 Å, and lies 0.5 Å off the site, and 2 O atoms have moved 1.0 to 1.1 Å off their sites.", "At a charge of −1, HSE06 leaves a force of 0.8 eV/Å, net of any in the perfect cell, on an atom, so that state might gain up to some tenths of an eV by relaxing. With self-interaction taken out, the study in r²SCAN traps an electron 1.54 eV from the conduction-band bottom, at a charge of 0. Methods can differ by half an eV or more on such a carrier, even on one structure.", "These further numbers aren't settled. A state at a charge of 0 isn't counted, since a carrier is bound less than in r²SCAN with its self-interaction taken out. If it is counted, then by HSE06's own states, at +1, 0 and −1, the metastable (+1/0) lies 0.58 eV below the conduction-band bottom.", "HSE06 often makes so wide a gap too narrow, by a few tenths of an eV or, in the widest, by over 2 eV, so levels may lie further from one edge or both than is given, and one just inside the true gap may be missed."]}, "run_times": {"this_property": ["Our DFT code, r²SCAN single point (11 atoms, 4×4×4 k-mesh): 9 s on 4 vCPUs (Intel Xeon).", "Our DFT code, HSE06 single point with band energies (11 atoms, 36 k-points, bands at 3 k-points): 24 s on 16 vCPUs (Intel Xeon).", "Our DFT code, r²SCAN single point with band energies (11 atoms, 108 k-points, bands at 4 k-points): 11 s on 4 vCPUs (Intel Xeon).", "Our DFT code, r²SCAN DFPT Γ-point phonons, permittivity and Born charges with their ground state (11 atoms, 4×4×4 k-mesh, further k-points of its own for the field's response): 36 s on 16 vCPUs (Intel Xeon).", "pydefect, finite-size charge corrections, 18 runs: 2 to 4 s each on 4 vCPUs, summing to 46 s.", "Its runs, timed or not, include those on the perfect crystal, and the semilocal search for the defect's structures."]}}